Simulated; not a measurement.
{"formula": "Mg6CuIn3", "space_group": "P2_1/m", "property": "relaxed structure and formation energy", "method": {"name": "r²SCAN", "program": "dft", "known_error": "On alloys and other crystals with few anions or none in our tests, it missed measured formation enthalpies by 0.05 eV per atom and volumes by 1.5% on average. Its competing phases and elements may have used any of our builds. Put on one zero, their energies agreed within 0.13 meV per atom in nine of ten, but about one magnetic run in fifty ended in another state."}, "notes": ["A learned potential took the relaxation's first steps, and DFT finished it. No distortion of lower symmetry was looked for, except any that an order of spins or orbitals brings, so the crystal may be unstable against one.", "The hull is built from a list of measured and predicted phases of these elements, in the same method. Most of those were relaxed by a learned potential and then loosely by DFT, which in a few left the potential's cell as it was.", "In our tests the cohesive energies of 22 transition metals missed by 0.4 eV per atom on average, and a compound carries its elements' errors in proportion.", "The states at the Fermi level are averaged over about 0.1 eV.", "A label such as Mg1 counts that element's sites, in the structure's order.", "The formation energy is relative to hcp Mg, fcc Cu and tetragonal In.", "Our list of phases has no other structure of this formula, so none was compared."], "values": {"formation_energy_eV_per_atom": -0.043, "energy_above_hull_meV_per_atom": 87, "cohesive_energy_eV_per_atom": 2.18, "band_gap_eV": 0.0, "states_at_fermi_level_per_eV_per_atom": 0.37, "unenhanced_sommerfeld_coefficient_mJ_per_K2_per_mol_of_atoms": 0.86, "density_g_per_cm3": 4.18, "volume_Å3_per_atom": 22.0, "magnetic_order": "none", "dimensions_of_bonding": 3, "is_polar": false, "nearest_neighbours_Å": {"Cu–In": 2.6, "Mg–Cu": 2.65, "Mg–In": 2.92, "Mg–Mg": 3.01}, "neighbours": {"Mg1": "3 Cu (1 at 2.66 and 2 at 2.74 Å), 5 Mg (3 at 3.01, 1 at 3.02 and 1 at 3.17 Å) and 3 In (1 at 3.03 and 2 at 3.04 Å)", "Mg2": "6 In at 2.98 to 3.16 Å and 4 Mg (1 at 3.13 and 3 at 3.17 Å)", "Mg3": "4 In (1 at 2.92, 2 at 3.00 and 1 at 3.06 Å) and 6 Mg at 3.01 to 3.36 Å", "Mg4": "1 Cu at 2.65 Å, 4 In (2 at 2.98, 1 at 3.04 and 1 at 3.24 Å) and 5 Mg (2 at 3.11, 2 at 3.28 and 1 at 3.32 Å)", "Mg5": "7 Mg at 3.01 to 3.36 Å, 3 In (1 at 3.16 and 2 at 3.24 Å) and 2 Cu at 3.25 Å", "Mg6": "3 Cu (2 at 2.84 and 1 at 2.93 Å), 7 Mg at 3.01 to 3.32 Å and 2 In at 3.28 Å", "Cu": "1 In at 2.60 Å and 9 Mg at 2.65 to 3.25 Å", "In1": "1 Cu at 2.60 Å, 8 Mg at 2.92 to 3.24 Å and 1 In at 3.69 Å", "In2": "8 Mg at 2.98 to 3.28 Å and 2 In at 3.04 Å", "In3": "6 Mg at 3.00 to 3.24 Å and 3 In (2 at 3.04 and 1 at 3.69 Å)"}, "shortest_distances_of_other_pairs_Å": {"Cu–Cu": 3.61}, "lowest_mixture_of_other_formulas": [{"formula": "Mg2In", "space_group": "P-62m", "share_of_atoms": 0.8, "formation_energy_eV_per_atom": -0.13, "structure_is_from": "the Materials Project"}, {"formula": "Mg2Cu3In", "space_group": "P6_3/mmc", "share_of_atoms": 0.2, "formation_energy_eV_per_atom": -0.133, "structure_is_by_analogy": true}], "energy_above_that_mixture_meV_per_atom": 87}, "structure": {"cell": {"a": 8.678, "b": 4.608, "c": 11.234, "beta": 101.65}, "sites": [["Mg", "2e", 0.0191, 0.25, 0.3574], ["Mg", "2e", 0.0787, 0.25, 0.0884], ["Mg", "2e", 0.3865, 0.25, 0.9841], ["Mg", "2e", 0.4331, 0.25, 0.596], ["Mg", "2e", 0.6782, 0.25, 0.231], ["Mg", "2e", 0.7849, 0.25, 0.5229], ["Cu", "2e", 0.1285, 0.25, 0.5967], ["In", "2e", 0.0801, 0.25, 0.8179], ["In", "2e", 0.3556, 0.25, 0.3199], ["In", "2e", 0.6685, 0.25, 0.859]], "relaxed_in": "r²SCAN", "before_relaxation": {"source": "a calculated one from the Alexandria database", "space_group": "P2_1/m", "cell": {"a": 8.94, "b": 4.658, "c": 11.121, "beta": 102.75}, "sites": [["Mg", "2e", 0.009, 0.25, 0.3667], ["Mg", "2e", 0.0729, 0.25, 0.0883], ["Mg", "2e", 0.3897, 0.25, 0.9781], ["Mg", "2e", 0.4489, 0.25, 0.6013], ["Mg", "2e", 0.6702, 0.25, 0.2337], ["Mg", "2e", 0.7775, 0.25, 0.5264], ["Cu", "2e", 0.1572, 0.25, 0.6052], ["In", "2e", 0.0754, 0.25, 0.8179], ["In", "2e", 0.3399, 0.25, 0.3193], ["In", "2e", 0.6899, 0.25, 0.8747]]}}, "notes_on_the_results": {"notes": ["No moments survive from a start with parallel spins."]}, "run_times": {"relaxation_and_ground_state": ["The learned potential PET-MAD, first guess at the structure, which DFT may not use (20 atoms): 9 s on 4 vCPUs (AMD EPYC).", "r²SCAN single point (20 atoms, 24 k-points, spin-polarised): 39 s on 4 vCPUs (Intel Xeon).", "r²SCAN single point, 3 runs (20 atoms): from 10 s (210 k-points) to 16 s (84 k-points, light settings) on 16 vCPUs, summing to 41 s.", "r²SCAN relaxation, 2 runs (20 atoms): 12 s (96 k-points, 6 steps) and 53 s (210 k-points, 5 steps) on 16 vCPUs.", "r²SCAN single point with band energies (20 atoms, 100 k-points, bands at 180 k-points): 40 s on 16 vCPUs (Intel Xeon).", "Together these used 42 vCPU-minutes."]}}